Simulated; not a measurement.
{"formula": "ScInS2", "space_group": "R-3m", "property": "point defect", "of": {"defect": "interstitial S"}, "method": {"name": "DD-RSH-CAM supercell at one k-point, with the atoms held where r²SCAN left them after a search in PBEsol, and corrected for its size", "program": "VASP 6.6.1, with our DFT code for the band gap and the permittivities, and pydefect 0.10.1 for the correction"}, "notes": ["Charges from 0 to −2 were calculated, in a supercell of 48 atoms whose images lie 10.8 Å apart. There, at one mean-value k-point, away from Γ, VASP relaxed nine defect structures with PBEsol, and then, with r²SCAN, the best at each charge that the defect held. A relaxation stops, often at its first step in the second functional, once it is predicted to gain under 4 meV more in the first or 8 meV in the second, and that gain is counted. One that runs out of steps may have up to 50 meV left. The size correction (after Kumagai and Oba) uses a static permittivity of 44 to 119 by axis.", "Only its likeliest places were calculated, so a lower one may have been missed. Only the nearest neighbours are listed, so longer bonds may be left out."], "caution": "The crystal's structure or ground state is in some doubt; see the notes after the results.", "values": {"host_band_gap_eV": 0.88, "stable_charges": [0, -2], "further_charges_may_be_stable": true, "transition_levels": [{"charges": "0/-2", "above_valence_band_eV": 0.57, "below_conduction_band_eV": 0.31}]}, "structure": {"cell": {"a": 3.753, "c": 22.289}, "sites": [["Sc", "3a", 0, 0, 0], ["In", "3b", 0, 0, 0.5], ["S", "6c", 0, 0, 0.2691]], "relaxed_in": "r²SCAN", "starting_structure": "a calculated one from the Alexandria database"}, "ground_state": {"method": "r²SCAN", "program": "our DFT code", "energy_above_hull_meV_per_atom": 49, "magnetic_order": "none"}, "notes_on_the_results": {"notes": ["VASP then ran DD-RSH-CAM on three of the defect's structures and on the perfect cell, with the atoms held. Those are the states that were stable in r²SCAN or might become so, and the hybrid hasn't tested any other charge. The valence-band top is the perfect cell's highest level, moved by r²SCAN's step from its k-point to the true top, and the gap of 0.9 eV is DD-RSH-CAM's by our DFT code. DD-RSH-CAM's share of exact exchange falls from 100% at short range to 10% at long range, which is the inverse of the crystal's electronic permittivity, and is half way between at 0.4 Å.", "As the Fermi level rises through the gap, the defect's charge goes from 0 to −2. (0/−2) lies 0.57 eV above the valence-band top and 0.31 eV below the conduction-band bottom. It takes more than one electron at once (negative U), and there the charge −1 lies 0.32 eV higher. No positive state was found to be stable in the gap.", "Counting from the valence-band top, the study from r²SCAN's energies, in HSE06's gap of 0.8 eV, has (0/−2) at 0.39 eV. That puts (0/−2) 0.44 eV below HSE06's conduction-band bottom.", "At a charge of −2, it has 3 In at 2.59 to 2.63 Å, 1 Sc at 2.78 Å and 4 S at 2.98 to 3.12 Å. At a charge of 0, it has 1 S at 2.04 Å, and one In atom has moved 0.9 Å away from it.", "No run was made at a positive charge, since the search stops where PBEsol shows no level of the defect's own for more holes, so such a state isn't ruled out.", "The remaining notes are on the crystal's structure and ground state.", "Another structure of this formula, one built by analogy with a form of TlScS₂, in space group P6_3/mmc, lies 7 meV per atom below the crystal.", "At its size, the gap in r²SCAN is typically 20 to 40% too narrow, by our tests, and can be under half the real one."], "on_the_method": {"known_error": "This sort of defect wasn't checked systematically, but donors' levels deeper than 0.1 eV were 0.4 eV from measured ones on average, and anion vacancies' 0.2 eV."}}, "run_times": {"this_property": ["Our DFT code, r²SCAN DFPT permittivity and Born charges with their ground state (4 atoms, 196 k-points, further k-points of its own for the field's response): 33 s on 4 vCPUs (AMD EPYC).", "Our DFT code, RPA@r²SCAN dielectric matrix at one q-point with its ground state (4 atoms, 4 k-points, 814 empty bands, 150 eV screening cutoff): 10 s on 4 vCPUs (Intel Xeon).", "Our DFT code, DD-RSH-CAM single point (4 atoms, 196 k-points): 32 s on 16 vCPUs (Intel Xeon).", "Our DFT code, DD-RSH-CAM's screened stand-in single point with band energies (4 atoms, 196 k-points, bands at 2 k-points): 21 s on 16 vCPUs (AMD EPYC).", "Our DFT code, r²SCAN single point, 2 runs (4 atoms): 4 s (100 k-points) and 4 s (400 k-points) on 4 vCPUs (Intel Xeon).", "Our DFT code, HSE06 single point with band energies (4 atoms, 196 k-points, bands at 2 k-points): 23 s on 16 vCPUs (Intel Xeon).", "Our DFT code, r²SCAN single point with band energies (4 atoms, 256 k-points, bands at 4 k-points): 4 s on 4 vCPUs (Intel Xeon).", "Our DFT code, r²SCAN DFPT Γ-point phonons, permittivity and Born charges with their ground state (4 atoms, 196 k-points, further k-points of its own for the field's response): 45 s on 4 vCPUs (Intel Xeon).", "Our DFT code, r²SCAN DFPT Γ-point phonons with their ground state (4 atoms, 722 k-points): 26 s on 16 vCPUs (Intel Xeon).", "pydefect, finite-size charge corrections, 8 runs: 2 to 3 s each on 4 vCPUs, summing to 17 s.", "Its runs, timed or not, include those on the perfect crystal, and the semilocal search for the defect's structures."]}}